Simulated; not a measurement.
{"formula": "Ir3Ga", "space_group": "Imm2", "property": "orbital make-up of the electronic states", "method": {"name": "r²SCAN, with Löwdin's projections of the states", "program": "our DFT code", "known_error": "In our tests on 61 crystals, our DFT code and VASP agreed within 0.05 eV on a centre and 1 point on a share nine times in ten, but another choice of orbitals often changes a share by 10 to 60% of itself, and typically moves a centre by 0.1 eV, or by 0.3 for an early metal's d and 0.7 for a metal's p."}, "notes": ["Our DFT code projects the states on free atoms' orbitals, made orthogonal by Löwdin's method, and our own script averages over energy, so counts and shares are approximate.", "A shell's centre is the mean energy of the middle 80% of its filled states, over all its element's atoms, and its marks are the means around their 10% and 90% points. Its count includes its share of the bonds, so a formally empty shell has one too.", "Energies are from the Fermi level, and states are counted down to −12 eV, or −17 for Ga 4s and Ga 4p. A shell may have gaps between its marks, so its centre is a mean and needn't be a level. Weight in a distant band can pull a mark far out, and the centre too.", "Densities of states are of both spins, and are converged to about 5%, except beside narrow peaks and in dips. Those at the Fermi level are averaged over about 0.1 eV, so beside a steep edge they take in its tail.", "The rest of the states lies in shells that aren't named, such as most elements' outer s, or in no orbital, as between the atoms. Most metals' empty p shells aren't projected on, so their neighbours' counts and shares take in part of that weight.", "These states are calculated without spin–orbit coupling, which would split Ir 5d."], "structure": {"cell": {"a": 2.748, "b": 8.701, "c": 4.74}, "sites": [["Ir", "2a", 0, 0, 0], ["Ir", "4d", 0, 0.2466, 0.3381], ["Ga", "2b", 0, 0.5, 0.0022]], "relaxed_in": "r²SCAN", "starting_structure": "a calculated one from the Alexandria database"}, "values": {"filled_shells": {"Ir 5d": {"electrons_per_atom": 7.9, "centre_eV": -3.67, "lower_mark_eV": -6.6, "upper_mark_eV": -1.0}, "Ga 4s": {"electrons_per_atom": 1.1, "centre_eV": -8.18, "lower_mark_eV": -10.8, "upper_mark_eV": -2.1}, "Ga 4p": {"electrons_per_atom": 2.3, "centre_eV": -5.31, "lower_mark_eV": -8.9, "upper_mark_eV": -1.8}}, "states_at_the_fermi_level_per_eV_per_atom": 0.78, "mean_states_per_eV_per_atom_in_ranges_from_the_fermi_level": {"−1.5 to 0 eV": 0.79, "−0.3 to 0 eV": 0.65, "0 to 0.3 eV": 0.76, "0 to 1.5 eV": 0.7}, "shares_at_the_fermi_level_percent": {"Ir 5d": 85, "Ga 4s": 5, "Ga 4p": 5, "the rest": 6}, "states_at_the_fermi_level_per_eV_per_atom_of_its_element": {"Ir 5d": 0.89, "Ga 4s": 0.14, "Ga 4p": 0.14}}, "ground_state": {"method": "r²SCAN", "program": "our DFT code", "energy_above_hull_meV_per_atom": 71, "magnetic_order": "none"}, "notes_on_the_results": {"notes": ["Within 1.5 eV of the Fermi level the density of states, per eV and atom and averaged over about 0.1 eV, is highest (1.19) at −1.30 eV. It stays above half of that from −2.88 to −0.43 eV, which reaches beyond those 1.5 eV. Within 1.5 eV of the Fermi level it is lowest (0.34) at the upper end of that range.", "The remaining notes are on the crystal's structure and ground state.", "Started from a learned potential's guess instead, DFT relaxes the crystal into another form, with space group Imm2 and 14.31 Å³ per atom, which is 4 meV per atom lower."]}, "run_times": {"this_property": ["Our DFT code, r²SCAN single point with density of states (4 atoms, 13×13×13 k-mesh, 25×25×25 k-mesh for the density of states): 67 s on 16 vCPUs (Intel Xeon)."]}}